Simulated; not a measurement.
{"formula": "AgTa4Se6S2", "space_group": "C2/m", "property": "plasma frequency and Fermi velocity", "method": {"name": "r²SCAN+rVV10", "program": "The DFT code and BoltzTraP2 26.3.1", "known_error": "In our tests on 28 metals, its plasma frequencies missed the measured ones by 13% in the median and were mostly too high, most of all in the magnets Fe and FeSn, at 1.7 and 2.6 times the measured."}, "notes": ["BoltzTraP2 interpolated the bands from 613 irreducible k-points. The sums over the Fermi surface are at 300 K, without spin–orbit coupling. The plasma frequency is Drude's, unscreened. All electrons are taken to have one mean free path λ, which isn't calculated. Correlations that make electrons heavier are left out."], "structure": {"cell": {"a": 27.243, "b": 3.444, "c": 5.969, "beta": 102.45}, "sites": [["Ag", "2a", 0, 0, 0], ["Ta", "4i", 0.1352, 0, 0.1591], ["Ta", "4i", 0.3649, 0, 0.3793], ["Se", "4i", 0.069, 0, 0.4164], ["Se", "4i", 0.3051, 0, 0.9716], ["Se", "4i", 0.4255, 0, 0.0932], ["S", "4i", 0.1922, 0, 0.5323]], "relaxed_in": "r²SCAN+rVV10", "starting_structure": "a calculated one, made by putting other elements into a structure from the Materials Project or the Crystallography Open Database and relaxing it with the learned potential PET-OMat"}, "values": {"plasma_frequency_eV": 2.03, "rms_fermi_velocity_1e5_m_per_s": 3.11, "resistivity_times_mean_free_path_1e-16_ohm_m2": 38.4, "lowest_plasma_frequency_eV": 0.57, "highest_plasma_frequency_eV": 3.12, "resistivity_times_mean_free_path_along_best_axis_1e-16_ohm_m2": 16.8, "resistivity_times_mean_free_path_along_worst_axis_1e-16_ohm_m2": 411}, "ground_state": {"method": "r²SCAN+rVV10", "program": "dft", "energy_above_hull_meV_per_atom": 21, "magnetic_order": "none"}, "notes_on_the_results": {"notes": ["The plasma frequency is 3.12 eV along c, 1.51 along b and 0.57 normal to the bc plane, with a root mean square of 2.03. On their own k-mesh, these sums have 0.34 states per eV and atom at the Fermi level.", "The resistivity times λ is 16.8 × 10⁻¹⁶ Ω m² along c, 61.4 along b and 411 normal to the bc plane, with a harmonic mean of 38.4."]}, "run_times": {"this_property": ["r²SCAN+rVV10 single point with band energies, 5 runs (13 atoms, 192 k-points): from 18 s (bands at 95 k-points) to 53 s (bands at 613 k-points) on 16 vCPUs (AMD EPYC), summing to 2.8 min.", "BoltzTraP2, band interpolation and Boltzmann transport, 3 runs (13 atoms, 4 bands): from 2 s (613 irreducible k-points) to 3 s (222 irreducible k-points) on 4 vCPUs (AMD EPYC), summing to 8 s.", "Together these used 45 vCPU-minutes."]}}